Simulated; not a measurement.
{"material": "P6₃/mmc Ti₂InN(0001) on P2₁/m TaSe₃(10-1)", "family": "joints between two conductors", "design": {"substrate": "TaSe3", "film": "Ti2InN", "fit": 1}, "method": "One abrupt interface between two stoichiometric slabs in vacuum, at 0 K, with the film strained to the substrate. Indices are on the axes of each space group's standard setting. Each crystal was relaxed beforehand in r²SCAN+rVV10 in VASP. The learned potential PET-MAD ranked its faces and endings, and with D3 chose the arrangement, and but for magnetic metals and some other magnets set the film's thinning and inner displacements and each slab's far face, which DFT holds as they are. r²SCAN+rVV10 in our DFT code (PAW, 480 eV, dipole correction) relaxed up to 6 Å on each side of the interface, and the same atoms of each slab alone, for up to three pairs of endings. The values are those of the pair with the highest work of separation less the cost of its two cuts, which is the potential's less what the bare slabs gain in DFT.", "check_against_measurements": {"summary": "The works were compared with published values for 30 pairs. The 6 pairs of solid elements, whose values rest on estimated surface energies, were 0.27 J/m² off (root mean square), but the 24 of a metal on a carbide, nitride or boride, mostly measured as liquid drops and then raised by 28% (the median by which the solid metals' calculated surface energies exceed their liquids' measured surface tensions), were 1.3 J/m² too high on average, and their differences hardly beat predicting none (1.15 against 1.26 J/m²). The work functions of 41 faces, nearly all of elements, were 0.31 eV off, and 0.11 eV too low on average. Works between other compounds, and the distance, are unchecked. About a fifth of the library was added after this comparison: most of its magnets, ordered alloys and semimetals, every crystal of over 24 atoms, and those with Pr, Nd or a noble gas.", "properties": {"work of separation": {"bar": "missed, with an error in a change of 1.18 J/m², against a bar of 0.45 and 1.44 for predicting no change", "least_change_taken_as_resolved": "1.45 J/m²"}, "contact potential": {"bar": "missed, with an error in a change of 0.41 eV, against a bar of 0.30 and 0.82 for predicting no change", "least_change_taken_as_resolved": "0.45 eV"}}}, "warnings": ["Nothing tests how far the two crystals would react in time, or whether this interface could be grown. Other faces, endings or oxygen contents can give very different values."], "caution": "Some of these results are doubtful; see the notes after them.", "substrate": {"formula": "TaSe3", "space_group": "P2_1/m", "lattice_lengths_A": [9.876, 3.516, 10.539], "face": "(10-1)", "cells_in_the_ending": 1, "outer_planes_before_relaxing": "Se, Se at 0.4 Å, Se at 1.1 Å, Ta at 1.7 Å", "on_the_relaxed_bare_face": "each element's outermost atom lies at a depth of 0.0 Å for Se and 1.6 Å for Ta", "bare_work_function_eV": 5.24}, "film": {"formula": "Ti2InN", "space_group": "P6_3/mmc", "lattice_lengths_A": [3.065, 3.065, 13.999], "face": "(0001)", "cells_in_the_ending": 1, "outer_planes_before_relaxing": "Ti, N at 1.1 Å, Ti at 2.2 Å", "on_the_relaxed_bare_face": "each element's outermost atom lies at a depth of 0.0 Å for Ti, 1.1 Å for N and 4.6 Å for In", "note": "The lattice lengths are the unstrained crystal's, and the bare levels the strained film's.", "bare_work_function_eV": 4.85}, "fit": "16 cells of Ti₂InN(0001) on 3 of TaSe₃(10-1), with [1-100] along [010], in 128.8 Å² and 224 atoms; the film is strained by −0.4% and −0.7% in the plane and +0.5% along its normal", "values": {"work_of_separation_J_per_m2": 2.57, "shortest_distance_across_A": 2.36, "contact_potential_eV": -0.39}, "standard_errors": {}, "definitions": {"work_of_separation_J_per_m2": "The energy to part the interface into two relaxed slabs, with the film still strained.", "shortest_distance_across_A": "The shortest distance between an atom of the substrate and one of the film.", "contact_potential_eV": "The film's work function less the substrate's, on the bare faces that join."}, "search": ["the learned potential PET-MAD, with D3's dispersion, relaxed 32 placings of 2 pairs of endings, and has a work of separation of 3.09 J/m² for this one", "TaSe₃ ends, before relaxing and in one cell of its face, in Se, Se at 0.4 Å, Se at 1.1 Å, Ta at 1.7 Å", "Ti₂InN ends, before relaxing and in one cell of its face, in Ti, N at 1.1 Å, Ti at 2.2 Å"], "other_endings": [], "bonding": "shortest distance across 2.36 Å (Ti–Se, the film's atom first); contacts within 1.17 times their covalent radii and 0.7 Å of both atoms' shortest: Ti–Se 21.0 per nm² at 2.36–3.03 Å", "structure": {"cell_A": [[10.548, 0.0, 0.0], [0.0, 12.207, 0.0], [0.0, 0.0, 43.2]], "symbols": "Se Se Se Ta Se Se Ta Se Se Ta Se Se Ta Se Se Se Se Se Se Ta Se Se Ta Se Se Ta Se Se Ta Se Se Se Se Se Se Ta Se Se Ta Se Se Ta Se Se Ta Se Se Se Se Se Se Ta Se Se Ta Se Se Ta Se Se Ta Se Se Se Se Se Se Ta Se Se Ta Se Se Ta Se Se Ta Se Se Se Se Se Se Ta Se Se Ta Se Se Ta Se Se Ta Se Se Se In Ti N Ti In Ti N Ti In Ti N Ti In Ti N Ti In Ti N Ti In Ti N Ti In Ti N Ti In Ti N Ti In Ti N Ti In Ti N Ti In Ti N Ti In Ti N Ti In Ti N Ti In Ti N Ti In Ti N Ti In Ti N Ti In Ti N Ti In Ti N Ti In Ti N Ti In Ti N Ti In Ti N Ti In Ti N Ti In Ti N Ti In Ti N Ti In Ti N Ti In Ti N Ti In Ti N Ti In Ti N Ti In Ti N Ti In Ti N Ti In Ti N Ti In Ti N Ti", "substrate_atoms": 96, "positions_from_the_learned_potential_A": [[2.64, 11.78, 7.36], [2.64, 9.27, 7.8], [2.64, 6.7, 8.53], [0.88, 10.83, 9.05], [0.88, 1.33, 9.47], [2.64, 4.01, 9.54], [0.88, 5.84, 10.28], [0.88, 8.64, 10.69], [2.64, 11.32, 10.98], [2.64, 1.89, 11.38], [0.88, 3.72, 12.14], [2.63, 6.42, 12.18], [2.64, 9.12, 12.62], [0.88, 1.04, 13.14], [0.88, 10.68, 13.85], [0.88, 8.14, 14.28], [2.64, 5.17, 15.55], [2.64, 2.63, 15.98], [2.64, 0.07, 16.69], [0.88, 4.19, 17.21], [0.86, 6.85, 17.66], [2.62, 9.5, 17.56], [0.87, 11.34, 18.34], [0.86, 2.01, 18.89], [2.61, 4.66, 19.29], [2.62, 7.42, 19.48], [0.85, 9.15, 20.2], [2.64, 11.97, 20.1], [2.94, 2.34, 20.62], [2.52, 7.01, 22.22], [0.93, 2.52, 22.28], [1.29, 11.26, 22.55], [6.15, 11.78, 7.36], [6.15, 9.27, 7.8], [6.15, 6.7, 8.53], [4.39, 10.83, 9.05], [4.39, 1.33, 9.47], [6.15, 4.01, 9.54], [4.4, 5.84, 10.28], [4.39, 8.64, 10.69], [6.15, 11.32, 10.98], [6.15, 1.89, 11.38], [4.39, 3.72, 12.14], [6.15, 6.42, 12.18], [6.15, 9.12, 12.62], [4.39, 1.04, 13.14], [4.39, 10.68, 13.85], [4.39, 8.14, 14.28], [6.15, 5.17, 15.55], [6.15, 2.63, 15.98], [6.15, 0.07, 16.69], [4.39, 4.19, 17.21], [4.39, 6.87, 17.66], [6.17, 9.5, 17.53], [4.41, 11.3, 18.31], [4.53, 1.95, 18.73], [6.14, 4.71, 19.28], [6.18, 7.53, 19.42], [4.33, 9.2, 20.2], [6.13, 11.82, 20.22], [6.08, 2.26, 20.85], [6.31, 8.15, 22.38], [4.27, 4.0, 22.19], [4.27, 0.74, 22.37], [9.67, 11.78, 7.36], [9.67, 9.27, 7.8], [9.67, 6.7, 8.53], [7.91, 10.83, 9.05], [7.91, 1.33, 9.47], [9.67, 4.01, 9.54], [7.91, 5.84, 10.28], [7.91, 8.64, 10.69], [9.67, 11.32, 10.98], [9.67, 1.89, 11.38], [7.91, 3.72, 12.14], [9.67, 6.42, 12.18], [9.67, 9.12, 12.62], [7.91, 1.04, 13.14], [7.91, 10.68, 13.85], [7.91, 8.14, 14.28], [9.67, 5.17, 15.55], [9.67, 2.63, 15.98], [9.67, 0.07, 16.69], [7.91, 4.19, 17.21], [7.91, 6.87, 17.63], [9.68, 9.52, 17.55], [7.92, 11.33, 18.35], [7.78, 1.94, 18.79], [9.67, 4.64, 19.31], [9.65, 7.42, 19.47], [7.98, 9.25, 20.14], [9.72, 11.93, 20.24], [9.37, 2.31, 20.68], [9.55, 6.93, 22.24], [7.84, 3.94, 22.13], [7.88, 0.73, 22.35], [1.52, 11.47, 35.84], [0.63, 0.8, 33.38], [10.3, 11.48, 32.27], [1.51, 11.48, 31.16], [0.63, 0.8, 28.8], [1.52, 11.49, 26.47], [10.29, 11.48, 25.4], [0.63, 0.78, 24.27], [1.52, 2.31, 35.84], [0.63, 3.85, 33.38], [10.3, 2.32, 32.27], [1.51, 2.33, 31.16], [0.63, 3.86, 28.8], [1.53, 2.33, 26.43], [10.29, 2.34, 25.35], [0.62, 3.89, 24.32], [4.16, 0.79, 35.84], [3.27, 2.32, 33.38], [2.39, 0.8, 32.27], [4.14, 0.8, 31.16], [3.27, 2.33, 28.8], [4.14, 0.81, 26.41], [2.39, 0.81, 25.29], [3.29, 2.36, 24.12], [6.79, 11.47, 35.84], [5.9, 0.8, 33.38], [5.02, 11.48, 32.27], [6.78, 11.48, 31.16], [5.9, 0.8, 28.8], [6.76, 11.47, 26.42], [5.04, 11.51, 25.29], [5.98, 0.87, 24.21], [1.52, 5.36, 35.84], [0.63, 6.9, 33.38], [10.3, 5.38, 32.27], [1.51, 5.38, 31.16], [0.63, 6.91, 28.8], [1.52, 5.38, 26.44], [10.29, 5.42, 25.33], [0.67, 6.91, 24.14], [4.16, 3.84, 35.84], [3.27, 5.37, 33.38], [2.39, 3.85, 32.27], [4.14, 3.85, 31.16], [3.27, 5.38, 28.8], [4.14, 3.84, 26.42], [2.4, 3.87, 25.3], [3.28, 5.41, 24.18], [6.79, 2.31, 35.84], [5.9, 3.85, 33.38], [5.02, 2.32, 32.27], [6.78, 2.33, 31.16], [5.9, 3.86, 28.8], [6.78, 2.34, 26.44], [5.02, 2.34, 25.29], [5.97, 3.83, 24.13], [9.43, 0.79, 35.84], [8.54, 2.32, 33.38], [7.66, 0.8, 32.27], [9.42, 0.8, 31.16], [8.54, 2.33, 28.8], [9.43, 0.82, 26.46], [7.69, 0.81, 25.4], [8.53, 2.37, 24.18], [1.52, 8.42, 35.84], [0.63, 9.95, 33.38], [10.3, 8.43, 32.27], [1.51, 8.43, 31.16], [0.63, 9.96, 28.8], [1.5, 8.41, 26.45], [10.26, 8.36, 25.34], [0.59, 9.93, 24.38], [4.16, 6.89, 35.84], [3.27, 8.43, 33.38], [2.39, 6.9, 32.27], [4.14, 6.9, 31.16], [3.27, 8.43, 28.8], [4.14, 6.9, 26.45], [2.4, 6.91, 25.36], [3.27, 8.42, 24.2], [6.79, 5.36, 35.84], [5.9, 6.9, 33.38], [5.02, 5.38, 32.27], [6.78, 5.38, 31.16], [5.9, 6.91, 28.8], [6.78, 5.36, 26.45], [5.01, 5.31, 25.35], [5.89, 6.85, 24.36], [9.43, 3.84, 35.84], [8.54, 5.37, 33.38], [7.66, 3.85, 32.27], [9.42, 3.85, 31.16], [8.54, 5.38, 28.8], [9.42, 3.86, 26.45], [7.68, 3.85, 25.37], [8.55, 5.38, 24.17], [4.16, 9.94, 35.84], [3.27, 11.48, 33.38], [2.39, 9.95, 32.27], [4.14, 9.95, 31.16], [3.27, 11.49, 28.8], [4.15, 9.96, 26.43], [2.38, 9.93, 25.36], [3.24, 11.45, 24.22], [6.79, 8.42, 35.84], [5.9, 9.95, 33.38], [5.02, 8.43, 32.27], [6.78, 8.43, 31.16], [5.9, 9.96, 28.8], [6.79, 8.43, 26.44], [5.01, 8.42, 25.36], [5.86, 9.9, 24.2], [9.43, 6.89, 35.84], [8.54, 8.43, 33.38], [7.66, 6.9, 32.27], [9.42, 6.9, 31.16], [8.54, 8.43, 28.8], [9.41, 6.89, 26.43], [7.67, 6.89, 25.33], [8.5, 8.39, 24.12], [9.43, 9.94, 35.84], [8.54, 11.48, 33.38], [7.66, 9.95, 32.27], [9.42, 9.95, 31.16], [8.54, 11.49, 28.8], [9.38, 9.92, 26.44], [7.63, 9.94, 25.29], [8.55, 11.48, 24.29]], "relaxed_positions_A": [[2.64, 11.78, 7.36], [2.64, 9.27, 7.8], [2.64, 6.7, 8.53], [0.88, 10.83, 9.05], [0.88, 1.33, 9.47], [2.64, 4.01, 9.54], [0.88, 5.84, 10.28], [0.88, 8.64, 10.69], [2.64, 11.32, 10.98], [2.64, 1.89, 11.38], [0.88, 3.72, 12.14], [2.63, 6.42, 12.18], [2.64, 9.12, 12.62], [0.88, 1.04, 13.14], [0.88, 10.68, 13.85], [0.88, 8.14, 14.28], [2.64, 5.17, 15.55], [2.64, 2.63, 15.98], [2.64, 0.07, 16.69], [0.88, 4.19, 17.21], [0.85, 6.83, 17.69], [2.63, 9.49, 17.54], [0.87, 11.32, 18.33], [0.87, 1.96, 18.93], [2.64, 4.63, 19.25], [2.64, 7.41, 19.46], [0.84, 9.06, 20.22], [2.65, 11.86, 20.14], [2.96, 2.21, 20.69], [2.51, 6.98, 22.27], [0.94, 2.73, 22.21], [1.27, 11.3, 22.57], [6.15, 11.78, 7.36], [6.15, 9.27, 7.8], [6.15, 6.7, 8.53], [4.39, 10.83, 9.05], [4.39, 1.33, 9.47], [6.15, 4.01, 9.54], [4.4, 5.84, 10.28], [4.39, 8.64, 10.69], [6.15, 11.32, 10.98], [6.15, 1.89, 11.38], [4.39, 3.72, 12.14], [6.15, 6.42, 12.18], [6.15, 9.12, 12.62], [4.39, 1.04, 13.14], [4.39, 10.68, 13.85], [4.39, 8.14, 14.28], [6.15, 5.17, 15.55], [6.15, 2.63, 15.98], [6.15, 0.07, 16.69], [4.39, 4.19, 17.21], [4.39, 6.85, 17.62], [6.18, 9.52, 17.48], [4.41, 11.29, 18.31], [4.52, 1.96, 18.77], [6.14, 4.69, 19.25], [6.26, 7.49, 19.31], [4.4, 9.11, 20.18], [6.12, 11.81, 20.23], [6.07, 2.23, 20.92], [6.38, 8.32, 22.48], [4.26, 3.97, 22.2], [4.24, 0.7, 22.41], [9.67, 11.78, 7.36], [9.67, 9.27, 7.8], [9.67, 6.7, 8.53], [7.91, 10.83, 9.05], [7.91, 1.33, 9.47], [9.67, 4.01, 9.54], [7.91, 5.84, 10.28], [7.91, 8.64, 10.69], [9.67, 11.32, 10.98], [9.67, 1.89, 11.38], [7.91, 3.72, 12.14], [9.67, 6.42, 12.18], [9.67, 9.12, 12.62], [7.91, 1.04, 13.14], [7.91, 10.68, 13.85], [7.91, 8.14, 14.28], [9.67, 5.17, 15.55], [9.67, 2.63, 15.98], [9.67, 0.07, 16.69], [7.91, 4.19, 17.21], [7.93, 6.87, 17.49], [9.67, 9.52, 17.53], [7.92, 11.34, 18.35], [7.8, 1.95, 18.83], [9.64, 4.62, 19.27], [9.54, 7.4, 19.42], [7.95, 9.25, 20.1], [9.72, 11.86, 20.27], [9.37, 2.21, 20.75], [9.5, 6.94, 22.3], [7.84, 3.91, 22.14], [7.9, 0.69, 22.4], [1.48, 11.46, 35.93], [0.59, 0.79, 33.48], [10.26, 11.47, 32.36], [1.47, 11.47, 31.25], [0.59, 0.79, 28.89], [1.48, 11.49, 26.52], [10.27, 11.48, 25.42], [0.59, 0.81, 24.27], [1.48, 2.3, 35.93], [0.59, 3.84, 33.48], [10.26, 2.32, 32.36], [1.47, 2.32, 31.25], [0.59, 3.85, 28.89], [1.5, 2.32, 26.48], [10.26, 2.36, 25.39], [0.57, 3.89, 24.35], [4.12, 0.78, 35.93], [3.23, 2.31, 33.48], [2.35, 0.79, 32.36], [4.11, 0.79, 31.25], [3.23, 2.32, 28.89], [4.1, 0.81, 26.46], [2.35, 0.79, 25.34], [3.25, 2.35, 24.14], [6.76, 11.46, 35.93], [5.87, 0.79, 33.48], [4.99, 11.47, 32.36], [6.74, 11.47, 31.25], [5.87, 0.79, 28.89], [6.73, 11.47, 26.51], [5.0, 11.51, 25.38], [5.94, 0.82, 24.26], [1.48, 5.35, 35.93], [0.59, 6.89, 33.48], [10.26, 5.37, 32.36], [1.47, 5.37, 31.25], [0.59, 6.9, 28.89], [1.48, 5.39, 26.5], [10.25, 5.41, 25.37], [0.64, 6.93, 24.17], [4.12, 3.83, 35.93], [3.23, 5.36, 33.48], [2.35, 3.84, 32.36], [4.11, 3.84, 31.25], [3.23, 5.37, 28.89], [4.1, 3.83, 26.46], [2.35, 3.86, 25.35], [3.24, 5.39, 24.21], [6.76, 2.3, 35.93], [5.87, 3.84, 33.48], [4.99, 2.32, 32.36], [6.74, 2.32, 31.25], [5.87, 3.85, 28.89], [6.74, 2.33, 26.49], [5.0, 2.33, 25.32], [5.93, 3.84, 24.21], [9.39, 0.78, 35.93], [8.5, 2.31, 33.48], [7.62, 0.79, 32.36], [9.38, 0.79, 31.25], [8.5, 2.32, 28.89], [9.41, 0.82, 26.51], [7.66, 0.8, 25.47], [8.51, 2.37, 24.19], [1.48, 8.41, 35.93], [0.59, 9.94, 33.48], [10.26, 8.42, 32.36], [1.47, 8.42, 31.25], [0.59, 9.95, 28.89], [1.48, 8.4, 26.52], [10.26, 8.38, 25.39], [0.56, 9.94, 24.37], [4.12, 6.88, 35.93], [3.23, 8.42, 33.48], [2.35, 6.89, 32.36], [4.11, 6.89, 31.25], [3.23, 8.42, 28.89], [4.11, 6.88, 26.51], [2.37, 6.91, 25.39], [3.25, 8.42, 24.22], [6.76, 5.35, 35.93], [5.87, 6.89, 33.48], [4.99, 5.37, 32.36], [6.74, 5.37, 31.25], [5.87, 6.9, 28.89], [6.75, 5.36, 26.51], [4.98, 5.32, 25.39], [5.87, 6.86, 24.35], [9.39, 3.83, 35.93], [8.5, 5.36, 33.48], [7.62, 3.84, 32.36], [9.38, 3.84, 31.25], [8.5, 5.37, 28.89], [9.37, 3.86, 26.51], [7.63, 3.85, 25.41], [8.5, 5.37, 24.18], [4.12, 9.93, 35.93], [3.23, 11.47, 33.48], [2.35, 9.94, 32.36], [4.11, 9.94, 31.25], [3.23, 11.48, 28.89], [4.1, 9.96, 26.51], [2.33, 9.93, 25.41], [3.23, 11.43, 24.27], [6.76, 8.41, 35.93], [5.87, 9.94, 33.48], [4.99, 8.42, 32.36], [6.74, 8.42, 31.25], [5.87, 9.95, 28.89], [6.76, 8.42, 26.52], [5.0, 8.41, 25.42], [5.84, 9.93, 24.29], [9.39, 6.88, 35.93], [8.5, 8.42, 33.48], [7.62, 6.89, 32.36], [9.38, 6.89, 31.25], [8.5, 8.42, 28.89], [9.38, 6.89, 26.47], [7.63, 6.89, 25.36], [8.48, 8.41, 24.19], [9.39, 9.93, 35.93], [8.5, 11.47, 33.48], [7.62, 9.94, 32.36], [9.38, 9.94, 31.25], [8.5, 11.48, 28.89], [9.36, 9.92, 26.51], [7.6, 9.94, 25.39], [8.51, 11.45, 24.33]], "largest_force_eV_per_A": 0.047}, "notes_on_the_results": {"warnings": ["The joined cell has rearranged, moving an atom of Se in TaSe₃ by 2.9 Å, and another search could end elsewhere.", "The crystals have begun to react or mix, and the values include that. These atoms have lost at least half of their shortest bonds to their own crystal, and are bonded to the other: 1 Se of TaSe₃ (from Ta to Ti) and 2 Se of TaSe₃ (from Se to Ti)."]}, "run_times": ["structure search with the learned potential PET-MAD and D3 (224 atoms): 557 s on 16 vCPUs (AMD EPYC).", "r²SCAN+rVV10 relaxation of a slab in our DFT code, 3 runs (96 to 224 atoms): 217 to 2,063 s each on 16 vCPUs (AMD EPYC, Intel Xeon).", "r²SCAN+rVV10 single point of a slab in our DFT code (224 atoms): 894 s on 60 vCPUs (AMD EPYC).", "r²SCAN+rVV10 single point of a slab in our DFT code, 2 runs (96 to 128 atoms): 327 to 380 s each on 16 vCPUs (Intel Xeon)."]}